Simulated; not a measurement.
{"formula": "K3Cu3Ta2Se8", "space_group": "C2/c", "property": "relaxed structure and formation energy", "method": {"name": "r²SCAN+rVV10", "program": "dft"}, "notes": ["A learned potential took the relaxation's first steps, and DFT finished it. No distortion of lower symmetry was looked for, except any that an order of spins or orbitals brings, so the crystal may be unstable against one.", "The values with spin–orbit coupling rest on a further run, with no atom moved. All the others leave it out.", "The hull is built from a list of measured and predicted phases of these elements, in the same method. Most of those were relaxed by a learned potential and then loosely by DFT, which in a few left the potential's cell as it was.", "In our tests the cohesive energies of 22 transition metals missed by 0.4 eV per atom on average, and a compound carries its elements' errors in proportion.", "A label such as K1 counts that element's sites, in the structure's order.", "The formation energy is relative to bcc K, fcc Cu, bcc Ta and trigonal Se.", "Our list of phases has no other structure of this formula, so none was compared.", "r²SCAN+rVV10 puts Cu's and Ag's filled d levels too high, so such a compound's gap is typically 0.6 to 1.1 eV too narrow, and can close."], "values": {"formation_energy_eV_per_atom": -0.962, "energy_above_hull_meV_per_atom": 0, "cohesive_energy_eV_per_atom": 4.3, "band_gap_eV": 2.05, "gap_is_direct": false, "least_direct_gap_eV": 2.13, "density_g_per_cm3": 5.02, "volume_Å3_per_atom": 26.91, "magnetic_order": "none", "formation_energy_with_spin_orbit_eV_per_atom": -0.96, "band_gap_with_spin_orbit_eV": 2.01, "least_direct_gap_with_spin_orbit_eV": 2.1, "dimensions_of_bonding": 3, "is_polar": false, "nearest_neighbours_Å": {"Ta–Se": 2.39, "Cu–Se": 2.42, "K–Se": 3.29}, "neighbours": {"K1": "8 Se at 3.34 to 3.54 Å [KSe₈ cube]", "K2": "7 Se at 3.29 to 3.71 Å [3 more Se at 4.18 to 4.27 Å]", "Cu1 and Cu2": "4 Se at 2.42 to 2.45 Å and 2 Ta at 2.83 to 2.84 Å [CuSe₄ tetrahedron, angles 106 to 114°]", "Ta": "4 Se (1 at 2.39, 1 at 2.41 and 2 at 2.43 Å) and 3 Cu (2 at 2.83 and 1 at 2.84 Å) [TaSe₄ tetrahedron]", "Se1 and Se2": "1 Ta at 2.43 Å, 2 Cu at 2.44 to 2.45 Å and 2 K at 3.39 to 3.71 Å", "Se3": "1 Ta at 2.41 Å, 1 Cu at 2.44 Å (Ta–Se–Cu 72°) and 4 K (1 at 3.34, 1 at 3.36 and 2 at 3.43 Å)", "Se4": "1 Ta at 2.39 Å, 1 Cu at 2.42 Å (Ta–Se–Cu 72°) and 3 K (1 at 3.29, 1 at 3.58 and 1 at 3.64 Å)"}, "shortest_distances_of_other_pairs_Å": {"K–Cu": 3.84, "Cu–Cu": 3.93, "K–Ta": 3.95}, "lowest_mixture_of_other_formulas": [{"formula": "KCu2TaSe4", "space_group": "Ama2", "share_of_atoms": 0.5, "formation_energy_eV_per_atom": -0.832, "structure_is_from": "the Materials Project"}, {"formula": "K2CuTaSe4", "space_group": "Fddd", "share_of_atoms": 0.5, "formation_energy_eV_per_atom": -1.087, "structure_is_from": "the Materials Project"}], "energy_above_that_mixture_meV_per_atom": -2}, "structure": {"cell": {"a": 24.101, "b": 5.666, "c": 14.839, "beta": 121.82}, "sites": [["K", "4a", 0, 0, 0], ["K", "8f", 0.1876, 0.4726, 0.0903], ["Cu", "4e", 0, 0.7354, 0.25], ["Cu", "8f", 0.1236, 0.2285, 0.2802], ["Ta", "8f", 0.1261, 0.272, 0.7802], ["Se", "8f", 0.0343, 0.4863, 0.154], ["Se", "8f", 0.093, 0.0296, 0.879], ["Se", "8f", 0.1588, 0.0208, 0.6853], ["Se", "8f", 0.2156, 0.4789, 0.3964]], "relaxed_in": "r²SCAN+rVV10", "before_relaxation": {"source": "a calculated one from the Materials Project", "space_group": "C2/c", "cell": {"a": 24.495, "b": 5.708, "c": 15.012, "beta": 120.96}, "sites": [["K", "4a", 0, 0, 0], ["K", "8f", 0.1927, 0.4598, 0.0953], ["Cu", "4e", 0, 0.7245, 0.25], ["Cu", "8f", 0.1225, 0.2184, 0.2795], ["Ta", "8f", 0.1244, 0.2822, 0.7784], ["Se", "8f", 0.0354, 0.4769, 0.1564], ["Se", "8f", 0.0911, 0.0412, 0.8755], ["Se", "8f", 0.1567, 0.0315, 0.6841], ["Se", "8f", 0.2118, 0.4707, 0.3925]]}}, "notes_on_the_results": {"notes": ["Through its 4 Se, Cu1 shares edges with 2 Ta, and corners with 4 Cu (Cu–Se–Cu 107 to 109°). Through its 4 Se, Cu2 shares edges with 2 Ta, and corners with 2 Cu (Cu–Se–Cu 107 to 109°). Through its 4 Se, Ta shares edges with 3 Cu. That count leaves out K.", "The relaxed crystal is itself among the listed phases, one from the Materials Project, and the Materials Project or the COD lists a sample in its space group.", "No moments survive from a start with parallel spins.", "The band gap is indirect, from a point near k = (0.06, 0.5, 0) to the zone-boundary point k = (1, 0, 0). The least direct gap lies at a point near k = (0, 0.49, 0). Here k is in the reciprocal axes of the conventional cell."], "on_the_method": {"known_error": "On compounds with a large volume per atom in our tests, it missed measured formation enthalpies by 0.06 eV per atom and volumes by 1.7% on average. Its competing phases and elements may have used any of our builds. Put on one zero, their energies agreed within 0.13 meV per atom in nine of ten, but about one magnetic run in fifty ended in another state."}}, "run_times": {"relaxation_and_ground_state": ["The learned potential PET-MAD, first guess at the structure, which DFT may not use (32 atoms): 16 s on 4 vCPUs (AMD EPYC).", "r²SCAN+rVV10 single point, 3 runs (32 atoms): from 8 s (12 k-points) to 21 s (54 k-points) on 16 vCPUs (AMD EPYC), summing to 47 s.", "r²SCAN+rVV10 relaxation (32 atoms, 16 k-points, 6 steps): 31 s on 16 vCPUs (AMD EPYC).", "r²SCAN+rVV10 single point with band energies, 3 runs (32 atoms, 16 k-points): from 17 s (bands at 15 k-points) to 43 s (bands at 61 k-points) on 16 vCPUs (AMD EPYC), summing to 89 s.", "r²SCAN+rVV10+SOC single point with band energies (32 atoms, 12 k-points, bands at 15 k-points): 53 s on 16 vCPUs (AMD EPYC).", "Together these used 60 vCPU-minutes."]}}